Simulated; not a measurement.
{"what": "The least recoil energy that knocks OH off a surface, as in sputtering and in the ion step of plasma atomic layer etching", "surface": "hydroxylated monoclinic HfO₂(-111), with 2.3 terminal OH and 2.3 bridging OH per nm²", "kick": "It's given to the group OH, led by its O, along the outward normal. All its atoms get the same velocity, whereas a real collision usually hits one. Of a recoil of the O alone, only 94% would be the motion of the group as a whole, so its threshold could be quite different.", "series": "Other records change the material, its ending, the modifier, its coverage, the kicked atoms or the angle.", "method": "Born–Oppenheimer molecular dynamics in plane-wave PAW DFT, with r²SCAN in VASP, a cutoff of 400 eV and no dipole correction. It has Γ alone, Gaussian smearing of 0.08 eV, whose free energy it follows, and the PAW files H, Hf_pv and O.", "search": "The kicked atoms are given one common velocity, and the rest start still, at 0 K. Velocity Verlet moves them on VASP's forces, with no thermostat and a time step that keeps each move under about 0.1 Å. As bonds stretch, the electrons are solved again from spin-polarised starts, and a lower state is taken. A trial near the threshold then goes back to about where that state became the lower. The energy that it still gains is added to the outward motion of the kicked atoms and their ligands. A trial ends once the leading atom has turned back, or has come clear, with whatever it carries, by 2.5 Å more than the covalent radii's sum and at least 4 Å, or by 0.8 Å less once it's over the whole slab and pulled by under 0.2 eV/Å. One that does neither in 1.6 ps or 700 steps, or that nears the slab's next image, counts as not leaving. One that is clear counts as leaving if it has energy to spare. That is its kinetic energy along the normal, less the binding that remains and the numerical drift of the total energy, of which a hot molecule, or one with atoms that weren't kicked, is charged only its rise's share. The binding comes from the slab and the fragment calculated apart, each neutral and as it stands. Kicks are tried until one that takes it off and one that doesn't lie within 6%. That assumes that a stronger kick never does less, which can fail where the atom runs into others or can take them with it. Where that seemed likely, a weaker kick was tried too.", "limits": "This is one site and one direction, and counts only the first flight. What leaves is taken to be neutral, and the electrons stay in their lowest state that was found. Their total spin is free to change, which a real flight may be too quick for, and would then cost more. There are no vibrations, which would spread the threshold, and no spin–orbit coupling, which would lower it for a heavy open-shell atom. It isn't the ion energy at which sputtering begins, since an ion passes on only part of its energy, and that has to be turned outwards.", "check_against_measurements": "Three thresholds in r²SCAN were checked against electron-beam damage. A threshold's largest part is the energy to free an atom, which was checked by 24 elements' cohesive energies, without zero-point or spin–orbit terms. In r²SCAN those are a mean of 0.36 eV (6%) off, and the differences between elements 0.51 eV (25%), of which 94% have the right sign. The three thresholds meet the marks that were set beforehand, and those differences miss theirs, of 20%. Neither check has a surface of this sort, so it's unchecked.", "slab": "Hf₃₆H₁₂O₇₈, over 131 Å². The slab was cut from the bulk crystal, with 3 trilayers, of which the lowest is held. Water was split on it, at places that were sought with the learned potential PET-MAD and ranked in r²SCAN+rVV10. Its back has the same ending, which is held too. A terminal OH can lean over to bridge two Hf at almost no change of energy, so an adsorbate can move it. On the like face of ZrO₂ every OH is bridging. Its lattice is r²SCAN+rVV10's, from our DFT code. Its free atoms were relaxed in r²SCAN in VASP, to a largest force of 0.04 eV/Å.", "threshold_in_r²SCAN": {"eV": 6.44, "between_eV": [6.201, 6.542], "found": "where the spare energy vanishes, by interpolation", "the_O_leaves_just_above_it_as": "OH", "ratio_to_the_frozen_removal_energy": 1.08}, "doubts": ["Some of these results are doubtful; see the notes after them."], "the_kicked_atoms": {"about": "In r²SCAN, before the kick. Bonds are judged by distance, up to 1.25 times the covalent radii's sum, but none is counted between a compound's cations, and only one for an H on a non-metal. Bader's charges scatter by about 0.1 e between like atoms.", "kicked_mass_Da": 17.0, "depth_of_the_O_under_the_highest_atom_Å": 0.57, "bonds_to_the_rest_Å": {"O–Hf": [2.03]}, "bonds_within_the_group_Å": {"O–H": [0.96]}, "Bader_charges_e": {"the_kicked_O": -1.29, "the_whole_group": -0.67, "mean_of_the_atoms_that_hold_it": {"Hf": 2.63}}, "the_slab's_gap_on_these_k_points_eV": 4.91}, "frozen_removal_energy": {"about": "The energy to take the kicked atoms far away with every atom frozen, theirs and the slab's, as single points on the r²SCAN structure. The slab and the free atoms are each neutral, and each the lowest that a few starting spins led to. The other methods start from r²SCAN's electronic states, and only rVV10 has long-range dispersion. Nothing relaxes, so it's more than a desorption energy.", "eV": {"r²SCAN": 5.96, "r²SCAN+rVV10": 6.04, "PBEsol": 6.25, "RPBE": 5.52, "HSE06": 5.86}, "the_methods": "agree that it costs energy", "spread_eV": 0.73, "spread_%_of_r²SCAN's": 12.2, "moments_in_r²SCAN_μB": {"free OH": 1, "the slab that is left": 1.0}}, "trials_in_r²SCAN": [{"kick_eV": 6.201, "outcome": "OH comes clear, but would fall back", "after_fs": 76, "steps_calculated": 55, "highest_rise_of_the_group's_centre_Å": 3.6, "kinetic_energy_along_the_normal_eV": 0.82, "binding_that_remains_eV": 1.02, "spare_eV": -0.31, "gained_by_changes_of_spin_state_eV": 0.03, "drift_of_the_total_energy_%_of_the_kick": 1.8}, {"kick_eV": 6.542, "outcome": "OH leaves", "after_fs": 67, "steps_calculated": 50, "highest_rise_of_the_group's_centre_Å": 3.55, "kinetic_energy_along_the_normal_eV": 1.17, "binding_that_remains_eV": 0.93, "spare_eV": 0.13, "gained_by_changes_of_spin_state_eV": 0.03, "drift_of_the_total_energy_%_of_the_kick": 1.6}, {"kick_eV": 6.903, "outcome": "OH leaves", "after_fs": 63, "steps_calculated": 48, "highest_rise_of_the_group's_centre_Å": 3.6, "kinetic_energy_along_the_normal_eV": 1.51, "binding_that_remains_eV": 0.9, "spare_eV": 0.5, "gained_by_changes_of_spin_state_eV": 0.03, "drift_of_the_total_energy_%_of_the_kick": 1.5}, {"kick_eV": 8.644, "outcome": "OH leaves", "after_fs": 48, "steps_calculated": 40, "highest_rise_of_the_group's_centre_Å": 3.52, "kinetic_energy_along_the_normal_eV": 3.24, "binding_that_remains_eV": 0.95, "spare_eV": 2.18, "gained_by_changes_of_spin_state_eV": 0.05, "drift_of_the_total_energy_%_of_the_kick": 1.2}], "the_slowest_flight_that_left": {"about": "In r²SCAN, after the kick of 6.542 eV. The rise, the kinetic energy and the pull are along the normal, for the centre of mass of the kicked atoms with any ligands that hung on them, less any that have broken away. Their moment is that within the PAW spheres, which hold only part of it.", "columns": ["fs", "rise_Å", "kinetic_energy_eV", "the_cell's_potential_energy_eV", "pull_back_eV_per_Å", "moment_μB"], "rows": [[6.45, 0.54, 5.37, 1.18, 3.09, 0.0], [13.8, 1.06, 3.87, 2.57, 2.49, 0.0], [22.34, 1.58, 2.79, 3.61, 1.66, 0.0], [31.34, 2.06, 2.13, 4.35, 1.14, 0.0], [41.84, 2.54, 1.65, 4.81, 0.86, 0.0], [53.84, 3.04, 1.37, 5.05, 0.5, 0.35], [67.34, 3.55, 1.17, 5.2, 0.32, 0.38]], "hardest_pull_eV_per_Å": 3.09, "at_a_rise_of_Å": 0.54, "as_OH_comes_clear": {"angle_from_the_normal_deg": 10, "kinetic_energy_of_its_sideways_motion_eV": 0.04, "kinetic_energy_of_its_rotation_and_vibration_eV": 0.01, "kinetic_energy_of_the_slab_eV": 0.23, "largest_move_of_an_atom_of_the_slab_Å": 0.51}}, "tests_of_the_method": {"The frozen removal energy in r²SCAN on a shifted 2×2 mesh": {"eV": 5.96, "difference_eV": 0.0, "difference_%": 0.1}}, "structure": {"about": "In Å, with atoms counted from 0.", "cell": [[11.87, 0.0, 0.0], [-4.945, 11.033, 0.0], [0.0, 0.0, 25.3]], "symbols": ["H", "H", "H", "O", "O", "O", "H", "H", "H", "O", "O", "O", "O", "O", "O", "O", "O", "O", "Hf", "Hf", "Hf", "O", "O", "O", "Hf", "Hf", "Hf", "Hf", "Hf", "Hf", "O", "O", "O", "Hf", "Hf", "Hf", "O", "O", "O", "O", "O", "O", "O", "O", "O", "O", "O", "O", "O", "O", "O", "O", "O", "O", "Hf", "Hf", "Hf", "Hf", "Hf", "Hf", "O", "O", "O", "Hf", "Hf", "Hf", "O", "O", "O", "Hf", "Hf", "Hf", "O", "O", "O", "O", "O", "O", "O", "O", "O", "O", "O", "O", "O", "O", "O", "O", "O", "O", "Hf", "Hf", "Hf", "O", "O", "O", "Hf", "Hf", "Hf", "Hf", "Hf", "Hf", "O", "O", "O", "Hf", "Hf", "Hf", "O", "O", "O", "O", "O", "O", "O", "O", "O", "H", "H", "H", "O", "O", "O", "H", "H", "H"], "positions": [[0.148, 4.439, 2.0], [6.411, 8.122, 2.001], [5.751, 0.775, 2.004], [0.933, 4.409, 2.553], [7.196, 8.091, 2.554], [6.536, 0.742, 2.556], [1.708, 5.995, 2.787], [-3.897, 9.674, 2.787], [7.313, 2.317, 2.789], [2.221, 6.74, 3.193], [-3.384, 10.418, 3.194], [7.827, 3.063, 3.194], [-0.62, 7.793, 3.717], [10.59, 0.437, 3.717], [4.985, 4.115, 3.717], [4.84, 7.878, 3.891], [4.18, 0.523, 3.891], [-1.425, 4.201, 3.891], [9.5, 2.307, 4.263], [-1.71, 9.662, 4.263], [3.895, 5.984, 4.263], [2.403, 9.348, 4.307], [8.008, 5.67, 4.308], [1.743, 1.992, 4.309], [-1.849, 6.241, 4.467], [4.416, 9.918, 4.467], [3.756, 2.563, 4.468], [0.655, 3.841, 4.484], [6.92, 7.519, 4.484], [6.26, 0.164, 4.485], [-2.957, 8.05, 4.527], [8.253, 0.694, 4.528], [2.648, 4.372, 4.528], [1.168, 7.764, 4.787], [0.508, 0.409, 4.787], [6.774, 4.087, 4.787], [0.213, 5.793, 5.187], [6.478, 9.47, 5.187], [5.817, 2.116, 5.188], [-0.556, 2.245, 5.378], [5.71, 5.923, 5.378], [0.104, 9.6, 5.378], [2.897, 6.879, 5.728], [-2.708, 10.556, 5.728], [8.502, 3.201, 5.728], [-1.902, 6.449, 6.431], [4.363, 10.126, 6.431], [3.703, 2.771, 6.431], [6.61, 0.144, 6.788], [7.271, 7.499, 6.788], [1.005, 3.822, 6.788], [0.866, 7.658, 6.933], [6.471, 3.98, 6.933], [0.206, 0.303, 6.933], [-0.117, 5.653, 7.292], [5.488, 1.976, 7.293], [6.148, 9.331, 7.292], [5.995, 5.953, 7.54], [-0.27, 2.276, 7.54], [0.39, 9.631, 7.54], [4.226, 0.411, 7.615], [4.886, 7.766, 7.615], [-1.379, 4.088, 7.615], [-2.697, 10.847, 7.75], [2.908, 7.17, 7.75], [8.513, 3.492, 7.75], [9.625, 1.682, 7.684], [-1.585, 9.038, 7.684], [4.02, 5.36, 7.684], [-2.848, 7.474, 7.979], [8.362, 0.119, 7.979], [2.757, 3.797, 7.98], [8.036, 5.467, 8.35], [2.431, 9.145, 8.35], [1.771, 1.79, 8.35], [1.629, 5.631, 8.489], [7.234, 1.953, 8.489], [-3.976, 9.308, 8.489], [-1.06, 6.676, 8.839], [5.205, 10.353, 8.839], [4.545, 2.998, 8.839], [5.988, 6.211, 9.566], [0.383, 9.889, 9.566], [-0.277, 2.533, 9.566], [-2.412, 10.873, 9.919], [8.798, 3.518, 9.919], [3.193, 7.196, 9.919], [-3.18, 7.343, 10.07], [3.085, 11.021, 10.07], [2.424, 3.666, 10.07], [2.128, 9.034, 10.5], [7.733, 5.357, 10.5], [1.468, 1.679, 10.5], [-0.012, 5.072, 10.746], [6.254, 8.749, 10.746], [5.593, 1.394, 10.746], [-3.624, 9.278, 10.804], [7.586, 1.923, 10.804], [1.981, 5.6, 10.804], [-1.111, 6.888, 10.797], [5.155, 10.566, 10.797], [4.494, 3.21, 10.797], [0.901, 7.448, 10.986], [6.506, 3.77, 10.986], [0.241, 0.093, 10.986], [-1.259, 3.464, 11.015], [-0.599, 10.819, 11.015], [5.006, 7.141, 11.015], [-1.545, 8.923, 11.39], [4.059, 5.245, 11.39], [9.665, 1.567, 11.39], [-2.346, 5.343, 11.547], [3.92, 9.021, 11.547], [3.259, 1.666, 11.546], [6.683, 6.396, 12.073], [1.078, 10.073, 12.073], [0.417, 2.718, 12.073], [7.193, 7.143, 12.49], [1.588, 10.82, 12.49], [0.928, 3.465, 12.49], [7.971, 8.698, 12.728], [7.311, 1.342, 12.728], [1.705, 5.02, 12.728], [-3.12, 8.659, 13.294], [8.09, 1.303, 13.294], [2.485, 4.981, 13.294]], "held_atoms": [0, 1, 2, 3, 4, 5, 6, 7, 8, 9, 10, 11, 12, 13, 14, 15, 16, 17, 18, 19, 20, 21, 22, 23, 24, 25, 26, 27, 28, 29, 30, 31, 32, 33, 34, 35, 36, 37, 38, 39, 40, 41, 42, 43, 44], "kicked_atoms": [120, 123], "direction_of_the_kick": [0, 0, 1], "moves_of_over_0.2_Å_by_the_end_of_the_trial_at_6.542_eV": {"O 94": [0.07, 0.04, 0.33], "O 108": [-0.15, -0.01, 0.18], "H 117": [-0.05, -0.39, 0.32], "O 120": [-0.26, -0.1, 3.58], "H 123": [-0.07, -0.16, 3.0]}}, "notes_on_the_results": {"doubts": ["At 6.201 eV much binding remained where the trajectory stopped, 1.02 eV (16% of the kick). That usually means that the fragment still shares charge with the slab, which r²SCAN exaggerates. Any further loss to the slab is neglected."]}, "run_times": ["r²SCAN relaxation in VASP (126 atoms): 654 s on 32 vCPUs (AMD EPYC).", "single point in VASP (r²SCAN), 8 runs (124 to 126 atoms): 118 to 1,125 s each on 32 vCPUs (AMD EPYC, Intel Xeon).", "single points of a free atom or molecule in VASP, in several spin states (r²SCAN), 5 runs (2 atoms): 34 to 99 s each on 16 vCPUs (AMD EPYC, Intel Xeon).", "a leg of a r²SCAN trajectory in VASP, 9 runs (126 atoms): 1,120 to 4,887 s each on 32 vCPUs (AMD EPYC, Intel Xeon).", "single points in VASP (r²SCAN, r²SCAN+rVV10, PBEsol, RPBE), 2 runs (124 to 126 atoms): 376 to 637 s each on 32 vCPUs (AMD EPYC, Intel Xeon).", "single points of a free atom or molecule in VASP, in several spin states (r²SCAN, r²SCAN+rVV10, PBEsol, RPBE) (2 atoms): 65 s on 16 vCPUs (AMD EPYC).", "r²SCAN single point in VASP, with Bader's charges by critic2 (126 atoms): 134 s on 32 vCPUs (Intel Xeon).", "single points in VASP (r²SCAN, HSE06), 2 runs (124 to 126 atoms): 1,081 to 3,183 s each on 32 vCPUs (AMD EPYC, Intel Xeon).", "single points of a free atom or molecule in VASP, in several spin states (r²SCAN, HSE06) (2 atoms): 58 s on 16 vCPUs (AMD EPYC)."]}